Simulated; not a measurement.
{"formula": "HfW2O8", "space_group": "P2_13", "property": "Bader charges", "method": {"name": "r²SCAN, with Bader's analysis of the density", "program": "our DFT code", "known_error": "In our tests on over 100 crystals, our DFT code's and VASP's mean charges of an element differed by 0.01 e in the median, and by about 0.3 e at most, in perchlorates, where our DFT code's match a calculation with all the electrons."}, "notes": ["Sites are numbered by element in the order of the structure's list, and are given only where an element's atoms differ by 0.05 e or more.", "A Bader charge is not an oxidation state: in a salt it's usually smaller, and in an alloy it also counts how the atoms share the space.", "Our own script averages the atoms' charges, and gives any maximum of the density on a bond between two like atoms of a non-metal or metalloid to those atoms.", "The values leave out spin–orbit coupling.", "The remaining notes are on the crystal's structure and ground state.", "In a wide-gap oxide of Ti, V, Nb, Ta, Mo or W, the gap in r²SCAN is typically 0 to 15% below the measured edge of absorption, by our tests."], "values": {"mean_charges_e": {"Hf": 2.83, "W": 3.03, "O": -1.11}, "charges_of_unlike_sites_e": {"O1": -0.94, "O2": -1.03, "O3": -1.14, "O4": -1.16}, "mean_basin_volumes_Å3": {"Hf": 10.0, "W": 11.4, "O": 17.9}}, "structure": {"cell": {"a": 9.171}, "sites": [["Hf", "4a", 0.2515, 0.2515, 0.2515], ["W", "4a", 0.5913, 0.5913, 0.5913], ["W", "4a", 0.8509, 0.8509, 0.8509], ["O", "4a", 0.4834, 0.4834, 0.4834], ["O", "4a", 0.7418, 0.7418, 0.7418], ["O", "12b", 0.038, 0.8069, 0.8178], ["O", "12b", 0.0446, 0.3028, 0.188]], "relaxed_in": "r²SCAN", "starting_structure": "a calculated one from the Materials Project"}, "ground_state": {"method": "r²SCAN", "program": "our DFT code", "energy_above_hull_meV_per_atom": 40, "magnetic_order": "none"}, "notes_on_the_results": {"notes": ["The basins leave out 9% of the cell, where the density is under 0.001 electrons per bohr³."]}, "run_times": {"this_property": ["Our DFT code, r²SCAN single point with Bader charges (44 atoms, 54 k-points): 27 s on 16 vCPUs (AMD EPYC)."]}}